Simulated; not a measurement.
{"formula": "K3HSe2O8", "space_group": "C2/c", "property": "lattice thermal conductivity", "of": {"temperature_K": 300}, "method": {"name": "harmonic phonons by finite displacements in r²SCAN", "program": "Our DFT code for the forces and phonopy 4.13 for the interpolation, with our own scripts for the force constants and sums", "known_error": "In our tests of r²SCAN, 11 of 136 crystals with a measured structure had an imaginary mode, and in 7 crystals whose lowest mode was at 20i to 73i cm⁻¹, VASP's lay within 9 cm⁻¹ of it."}, "notes": ["The remaining notes are on the crystal's structure and ground state.", "The gap in r²SCAN is typically 20 to 30% too narrow, by our tests."], "caution": "Some of these results are doubtful; see the notes after them.", "structure": {"cell": {"a": 14.928, "b": 5.904, "c": 10.088, "beta": 103.78}, "sites": [["K", "4e", 0, 0.2391, 0.25], ["K", "8f", 0.1947, 0.2662, 0.6518], ["H", "4a", 0, 0, 0], ["Se", "8f", 0.1166, 0.2293, 0.9612], ["O", "8f", 0.0015, 0.1739, 0.9364], ["O", "8f", 0.1287, 0.4624, 0.8808], ["O", "8f", 0.155, 0.2506, 0.1267], ["O", "8f", 0.1592, 0.0082, 0.9001]], "relaxed_in": "r²SCAN", "starting_structure": "a measured one from the Crystallography Open Database"}, "values": {"conductivity_W_per_m_K": null}, "ground_state": {"method": "r²SCAN", "program": "our DFT code", "energy_above_hull_meV_per_atom": 0, "magnetic_order": "none"}, "notes_on_the_results": {"notes": ["No conductivity was calculated, since the Boltzmann equation needs every phonon to be real.", "There are imaginary modes at 6 of the 6 wavevectors that were calculated. The lowest calculated mode is 612i cm⁻¹ at Γ. It has 70% of its kinetic energy on H, 17% on O and 13% on Se. H moves furthest. So the crystal would distort at 0 K, unless zero-point motion prevents it. Heat can make such a structure stable, which harmonic phonons can't show."]}, "run_times": {"this_property": ["Our DFT code, r²SCAN single point (28 atoms, 32 k-points): 21 s on 4 vCPUs (AMD EPYC).", "Our DFT code, r²SCAN single point, 198 runs: from 9 s (28 atoms, 32 k-points) to 36 s (56 atoms, 16 k-points) on 16 vCPUs (AMD EPYC), summing to 57 min.", "Our DFT code, r²SCAN DFPT permittivity and Born charges with their ground state (28 atoms, 24 k-points, further k-points of its own for the field's response): 26 s on 16 vCPUs (AMD EPYC).", "phonopy, phonon spectrum and thermal properties from given force constants (28 atoms): 13 s on 4 vCPUs (AMD EPYC).", "phonopy, phonon density of states from given force constants (28 atoms): 6 s on 4 vCPUs (AMD EPYC).", "Together these used 15 vCPU-hours."]}}